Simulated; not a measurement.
{"formula": "Mg2Hf2Zr", "space_group": "I4/mmm", "property": "plasma frequency and Fermi velocity", "method": {"name": "r²SCAN", "program": "The DFT code and BoltzTraP2 26.3.1", "known_error": "In our tests on 28 metals, its plasma frequencies missed the measured ones by 13% in the median and were mostly too high, most of all in the magnets Fe and FeSn, at 1.7 and 2.6 times the measured."}, "notes": ["BoltzTraP2 interpolated the bands from 456 irreducible k-points. The sums over the Fermi surface are at 300 K, without spin–orbit coupling. The plasma frequency is Drude's, unscreened. All electrons are taken to have one mean free path λ, which isn't calculated. Correlations that make electrons heavier are left out."], "structure": {"cell": {"a": 3.167, "c": 22.275}, "sites": [["Mg", "4e", 0, 0, 0.2012], ["Hf", "4e", 0, 0, 0.4005], ["Zr", "2a", 0, 0, 0]], "relaxed_in": "r²SCAN", "starting_structure": "a calculated one from the Alexandria database"}, "values": {"plasma_frequency_eV": 3.78, "rms_fermi_velocity_1e5_m_per_s": 4.28, "resistivity_times_mean_free_path_1e-16_ohm_m2": 15.9, "lowest_plasma_frequency_eV": 2.11, "highest_plasma_frequency_eV": 4.38, "resistivity_times_mean_free_path_along_best_axis_1e-16_ohm_m2": 11.9, "resistivity_times_mean_free_path_along_worst_axis_1e-16_ohm_m2": 48.3}, "ground_state": {"method": "r²SCAN", "program": "dft", "energy_above_hull_meV_per_atom": 49, "magnetic_order": "none"}, "notes_on_the_results": {"notes": ["The plasma frequency is 4.38 eV in the ab plane and 2.11 along c, with a root mean square of 3.78. On their own k-mesh, these sums have 0.66 states per eV and atom at the Fermi level.", "The resistivity times λ is 11.9 × 10⁻¹⁶ Ω m² in the ab plane and 48.3 along c, with a harmonic mean of 15.9."]}, "run_times": {"this_property": ["r²SCAN single point with band energies, 4 runs (5 atoms, 400 k-points): from 10 s (bands at 72 k-points) to 22 s (bands at 320 k-points) on 4 vCPUs (AMD EPYC), summing to 70 s.", "r²SCAN single point with band energies (5 atoms, 400 k-points, bands at 456 k-points): 8 s on 16 vCPUs (AMD EPYC).", "BoltzTraP2, band interpolation and Boltzmann transport, 3 runs (5 atoms, 4 bands): from 7 s (72 irreducible k-points) to 9 s (456 irreducible k-points) on 4 vCPUs (Intel Xeon), summing to 23 s.", "Together these used 8.3 vCPU-minutes."]}}